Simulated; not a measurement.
{"formula": "Y2Co2In", "space_group": "C2/c", "property": "relaxed structure and formation energy", "method": {"name": "r²SCAN", "program": "dft", "known_error": "On magnetic metals in our tests, it missed measured formation enthalpies by 0.08 eV per atom and volumes by 2% on average. Its competing phases and elements may have used any of our builds. Put on one zero, their energies agreed within 0.13 meV per atom in nine of ten, but about one magnetic run in fifty ended in another state."}, "notes": ["A learned potential took the relaxation's first steps, and DFT finished it. No distortion of lower symmetry was looked for, except any that an order of spins or orbitals brings, so the crystal may be unstable against one.", "The hull is built from a list of measured and predicted phases of these elements, in the same method. Most of those were relaxed by a learned potential and then loosely by DFT, which in a few left the potential's cell as it was.", "In our tests the cohesive energies of 22 transition metals missed by 0.4 eV per atom on average, and a compound carries its elements' errors in proportion.", "The states at the Fermi level are averaged over about 0.1 eV.", "The formation energy is relative to hcp Y (ferromagnetic in r²SCAN, unlike the real metal; the moments lower that metal by about 40 meV per Y atom), ferromagnetic fcc Co (lower in r²SCAN than its usual form) and tetragonal In.", "r²SCAN puts the magnetic metals Cr, Fe and Co too low in energy beside many of their compounds, so one that has been made can seem unstable, most of all where that element is among its competing phases. In our tests, the formation energies of CoSb, Co₂P, Zr₂Co, HfCo₂, FeGe, FeSi and Cr₃Si lay about 0.1 to 0.2 eV per atom above measured ones, but those of Pt's alloys with Cr or Fe (CrPt₃, FePt, FePt₃ and Fe₃Pt) lay about as far below.", "r²SCAN can give a metal moments that are too large, or that the real one lacks, and can choose the wrong order."], "values": {"formation_energy_eV_per_atom": -0.246, "energy_above_hull_meV_per_atom": 104, "cohesive_energy_eV_per_atom": 4.26, "band_gap_eV": 0.0, "states_at_fermi_level_per_eV_per_atom": 0.83, "unenhanced_sommerfeld_coefficient_mJ_per_K2_per_mol_of_atoms": 1.95, "density_g_per_cm3": 6.68, "volume_Å3_per_atom": 20.4, "magnetic_order": "antiferromagnetic", "kind_of_order_is_decided_in_this_method": true, "net_moment_μB_per_formula_unit": 0.0, "dimensions_of_bonding": 3, "is_polar": false, "nearest_neighbours_Å": {"Co–Co": 2.19, "Co–In": 2.71, "Y–Co": 2.94}, "neighbours": {"Y": "6 Co at 2.94 to 3.09 Å, 4 In (2 at 3.30, 1 at 3.32 and 1 at 3.33 Å) and 5 Y at 3.54 to 3.64 Å", "Co": "1 Co at 2.19 Å, 2 In at 2.71 and 2.72 Å and 6 Y at 2.94 to 3.09 Å", "In": "4 Co (2 at 2.71 and 2 at 2.72 Å) and 8 Y (4 at 3.30, 2 at 3.32 and 2 at 3.33 Å)"}, "lowest_mixture_of_other_formulas": [{"formula": "Y3In2", "space_group": "I4/mcm", "share_of_atoms": 0.5, "formation_energy_eV_per_atom": -0.592, "structure_is_by_analogy": true}, {"formula": "Y3Co8", "space_group": "Im-3m", "share_of_atoms": 0.308, "formation_energy_eV_per_atom": -0.14, "structure_is_by_analogy": true}, {"formula": "YCo11", "space_group": "I4_1/amd", "share_of_atoms": 0.192, "formation_energy_eV_per_atom": -0.06, "structure_is_from": "our own calculations"}], "energy_above_that_mixture_meV_per_atom": 104}, "structure": {"cell": {"a": 9.768, "b": 5.518, "c": 7.812, "beta": 104.26}, "sites": [["Y", "8f", 0.1485, 0.1451, 0.1474], ["Co", "8f", 0.1522, 0.3454, 0.5017], ["In", "4e", 0, 0.6429, 0.25]], "relaxed_in": "r²SCAN", "before_relaxation": {"source": "a guess, made by putting other elements into a known structure and scaling its cell", "space_group": "C2/c", "cell": {"a": 9.722, "b": 5.405, "c": 7.805, "beta": 105.4}, "sites": [["Y", "8f", 0.1445, 0.1626, 0.1474], ["Co", "8f", 0.1415, 0.3567, 0.5049], ["In", "4e", 0, 0.6532, 0.25]]}}, "notes_on_the_results": {"notes": ["Another structure of this formula, one built by analogy with a form of Y₂Ni₂In, in space group Cmmm, lies 91 meV per atom below the crystal. That structure has a formation energy of −0.337 eV per atom and 21.0 Å³ per atom, and is listed with 5 atoms in its primitive cell. On its own mesh of k-points, that structure's gap is zero in r²SCAN."]}, "run_times": {"relaxation_and_ground_state": ["The learned potential PET-OMat, first guess at the structure, which DFT may not use (10 atoms): 7 s on 4 vCPUs (Intel Xeon).", "r²SCAN single point, 2 runs (10 atoms): 25 s (192 k-points, light settings) and 31 s (64 k-points, spin-polarised) on 4 vCPUs (Intel Xeon).", "r²SCAN single point, 11 runs (spin-polarised): from 10 s (10 atoms, 240 k-points, light settings) to 1.8 min (20 atoms, 120 k-points, light settings) on 16 vCPUs, summing to 7.2 min.", "r²SCAN relaxation, 2 runs (10 atoms, 200 k-points, spin-polarised): 39 s (9 steps) and 45 s (6 steps) on 16 vCPUs (Intel Xeon).", "r²SCAN single point, 3 runs (spin-polarised, light settings): from 76 s (10 atoms, 192 k-points) to 1.8 min (20 atoms, 96 k-points) on 16 vCPUs (Intel Xeon), summing to 4.7 min.", "r²SCAN single point with band energies (10 atoms, 450 k-points, bands at 580 k-points, spin-polarised): 1.8 min on 16 vCPUs (Intel Xeon).", "Together these used 4.1 vCPU-hours."]}}